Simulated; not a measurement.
{"formula": "InVMo2O8", "space_group": "P-3m1", "property": "magnetic ordering temperature, exchange couplings and magnons", "method": {"name": "r²SCAN+U (U = 1 eV on V and 2.7 eV on Mo) fit to collinear orders' energies, with a classical Monte Carlo", "program": "The DFT code and UppASD 6.0.2", "known_error": "On oxides and fluorides with a U it was mostly too low, and came within a quarter of the measured ordering temperature for 7 of 9 in our first test but only 1 of 11 in a second, where it gave 0.1 to 2 times the measured one, and it was far too high for a ferromagnetic iodide."}, "notes": ["These values belong to the calculated collinear order, which may well not be the real one, and another order would have others.", "The couplings are from the energies of collinear orders, with the relaxed crystal held. 6 runs were made, in cells of up to 24 atoms. The k-meshes have 24 to 36 points. The order's distortion, which is averaged out of the structure, is left out of these runs too. It lowers the calculated order, so the model can understate that order's stability and its ordering temperature.", "They are fitted to E = −Σ J e·e over pairs of unit vectors, so a positive J favours parallel spins. There are 3 couplings, out to 9.2 Å, which take in those of longer bonds. They have as many terms as there are energies, so nothing tests the fit.", "The model leaves out anisotropy, which can hold a collinear order against a small gain.", "The Curie–Weiss temperature is much rougher than an ordering temperature, and can have the wrong sign where couplings compete.", "A coupling's neighbours are the number of such pairs that an atom of its first site has, on average.", "With the same couplings, quantum spins S would have mean-field and Curie–Weiss temperatures (S + 1)/S times as large as these classical ones.", "With a U the couplings and magnons may still be too strong. Classical spins order too low, which can hide that in the temperature.", "The remaining notes are on the crystal's structure and ground state.", "In our tests on oxides, the gap in r²SCAN with a U missed measured ones by 0.5 eV on average, and was about as often too wide as too narrow.", "r²SCAN+U can choose the wrong magnetic order, or give one to a crystal that really has none."], "caution": "Some of these results are doubtful; see the notes after them.", "structure": {"cell": {"a": 5.702, "c": 7.234}, "sites": [["In", "1a", 0, 0, 0], ["V", "1b", 0, 0, 0.5], ["Mo", "2d", "1/3", "2/3", 0.2598], ["O", "2d", "1/3", "2/3", 0.0218], ["O", "6i", 0.162, 0.838, 0.3374]], "relaxed_in": "r²SCAN+U (U = 1 eV on V and 2.7 eV on Mo)", "starting_structure": "a calculated one from the Open Quantum Materials Database"}, "values": {"neel_temperature_K": null, "mean_field_temperature_K": null, "curie_weiss_temperature_K": -9.9, "model_keeps_the_order": false, "magnon_bandwidth_meV": null, "mean_spins_with_what_they_induce_μB": {"V": 2.0}, "chief_couplings": [{"pair": "V–V", "distance_Å": 5.7, "neighbours": 6, "spins": "67% opposed", "J_meV": -0.4}, {"pair": "V–V", "distance_Å": 7.23, "neighbours": 2, "spins": "opposed", "J_meV": -0.05}, {"pair": "V–V", "distance_Å": 9.21, "neighbours": 12, "spins": "33% opposed", "J_meV": -0.01}]}, "ground_state": {"method": "r²SCAN+U", "program": "dft", "energy_above_hull_meV_per_atom": 193, "magnetic_order": "antiferromagnetic"}, "notes_on_the_results": {"notes": ["All of one atom's couplings add up to: V +0.88 meV. In such a sum each counts as positive where it favours this order. In the model, parallel spins lie 1.7 meV per spin above this order, with the structure held.", "Cooled in UppASD, the model ends in a spiral or canted state, 0.19 meV per spin below this order. That gain is 30.7% of the cooled state's energy. In that state the V–V pairs at 5.70 Å that are parallel in this order have a mean cosine of −0.50, and the V–V pairs at 5.70 Å that are opposed in this order have a mean cosine of −0.50.", "In a classical Monte Carlo (UppASD) the cooled state orders at 2.1 K, against 4.9 K in mean field. Since that state isn't the collinear order that was calculated, neither of its temperatures is given as a value.", "The remaining notes are on the crystal's structure and ground state.", "In its magnetic order, a distortion shifts atoms by up to 0.02 Å, which is averaged out in the structure that is given."]}, "run_times": {"this_property": ["r²SCAN+U single point, 6 runs (24 atoms, spin-polarised): from 28 s (24 k-points) to 38 s (36 k-points) on 4 vCPUs (AMD EPYC), summing to 3.2 min.", "UppASD, classical Heisenberg Monte Carlo temperature scan with the model's ground state (2 spins and 20 couplings per cell, supercells of some thousands of spins): 20 s on 16 vCPUs (AMD EPYC).", "Together these used 18 vCPU-minutes."]}}